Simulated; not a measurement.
{"formula": "Ti4Cu2In5", "space_group": "P2/m", "property": "electric field gradients and quadrupole couplings", "method": {"name": "r²SCAN", "program": "dft", "known_error": "In our tests on 74 crystals, none a known magnet or with a U, 83 quadrupole couplings lay typically 10% from the measured ones, but small ones can be far off, and in four salts with nearly degenerate d orbitals Fe's Mössbauer splittings were mostly 1.6 to 3 times too large."}, "notes": ["The gradients are for atoms at rest. Vzz is the tensor's principal value of largest size. A coupling is the size of eQVzz/h, for the isotope's tabulated quadrupole moment Q (Stone, IAEA, INDC(NDS)-0833, 2021). A site's number counts its element's sites in the structure's order.", "Spin–orbit coupling is left out, which can move the gradients at and beside In. In our tests it moved some heavy elements' by next to nothing, and Bi's in Bi₂Se₃ by over half.", "The gradients are those of the magnetic state, whose order, uneven filling of the orbitals or slight distortion can give a site a gradient or an asymmetry that the structure's symmetry forbids. Where it makes a site's atoms differ, the largest is given. An NQR line leaves out the hyperfine field of that order, which would split it.", "The remaining notes are on the crystal's structure and ground state.", "r²SCAN can give a metal moments that are too large, or that the real one lacks, and can choose the wrong order."], "caution": "Some of these results are doubtful; see the notes after them.", "values": {"sites": {"Ti1": {"Vzz_1e21_V_per_m2": 3.62, "asymmetry": 0.94, "isotope": "49Ti", "quadrupole_coupling_size_MHz": 21.6, "highest_NQR_line_MHz": 4.19}, "Ti2": {"Vzz_1e21_V_per_m2": -4.77, "asymmetry": 0.86, "isotope": "49Ti", "quadrupole_coupling_size_MHz": 28.5, "highest_NQR_line_MHz": 5.61}, "Cu": {"Vzz_1e21_V_per_m2": 3.51, "asymmetry": 0.47, "Vzz_axis": "at 89° to its shortest bond (to Cu)", "isotope": "63Cu", "quadrupole_coupling_size_MHz": 18.7, "highest_NQR_line_MHz": 9.69}, "In1": {"Vzz_1e21_V_per_m2": -15.3, "asymmetry": 0.9, "isotope": "115In", "quadrupole_coupling_size_MHz": 285, "highest_NQR_line_MHz": 44.1}, "In2": {"Vzz_1e21_V_per_m2": -9.72, "asymmetry": 0.29, "isotope": "115In", "quadrupole_coupling_size_MHz": 181, "highest_NQR_line_MHz": 30.0}, "In3": {"Vzz_1e21_V_per_m2": -9.04, "asymmetry": 0.37, "isotope": "115In", "quadrupole_coupling_size_MHz": 169, "highest_NQR_line_MHz": 27.8}}}, "structure": {"cell": {"a": 7.317, "b": 3.073, "c": 8.986, "beta": 94.08}, "sites": [["Ti", "2m", 0.2876, 0, 0.5668], ["Ti", "2m", 0.3078, 0, 0.1464], ["Cu", "2n", 0.4257, 0.5, 0.3707], ["In", "1b", 0, 0.5, 0], ["In", "2n", 0.0425, 0.5, 0.3333], ["In", "2n", 0.3497, 0.5, 0.8589]], "relaxed_in": "r²SCAN", "starting_structure": "a calculated one from the Alexandria database"}, "ground_state": {"method": "r²SCAN", "program": "dft", "energy_above_hull_meV_per_atom": 41, "magnetic_order": "antiferromagnetic"}, "notes_on_the_results": {"notes": ["By Löwdin's projections, Cu's d orbitals hold 9.64 electrons, and dxy + dx²−y² − (dxz + dyz)/2 − dz² is +0.02, with z along the axis of Vzz. These counts move charge from anions to cations, so they compare only between sites with like neighbours, and to about 0.03 electron. A positive imbalance makes Vzz more positive, but uneven p orbitals, which aren't counted, often outweigh it.", "At Ti1, Ti2, In1, In2 and In3, a coarser mesh of k-points may change the gradient by up to a quarter, or by 0.04 × 10²¹ V/m² where it is small.", "Where the asymmetry is near 1, Vzz's sign and axis say little."]}, "run_times": {"this_property": ["r²SCAN single point with electric field gradients, 2 runs (11 atoms, spin-polarised): 2.1 min (440 k-points) and 3.8 min (924 k-points) on 16 vCPUs (AMD EPYC).", "r²SCAN single point (11 atoms, 440 k-points, spin-polarised): 2.4 min on 16 vCPUs (AMD EPYC).", "Together these used 2.2 vCPU-hours."]}}